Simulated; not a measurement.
{"formula": "Ba3YRhO6", "space_group": "R-3c", "property": "electronic permittivity and Born charges", "method": {"name": "HSE06 perturbation theory, with the ions held, on the structure from r²SCAN", "program": "dft", "known_error": "In our tests of HSE06 on 19 crystals without moments, the electronic permittivity was typically 2% from the measured one, and at worst 35% too low."}, "notes": ["The indices and the reflectance, at normal incidence, hold well below the gap and above the vibrations, and the polarisability is by Clausius and Mossotti's relation. A single permittivity is a mean over directions, and the single index and the reflectance follow from the mean electronic permittivity. The principal indices are listed lowest first, and the birefringence is their spread.", "Tensors have x along a and y in the plane of a and b, and a Born tensor is that of the atom at its site's listed position, with a row for each direction of the field.", "The structure's stability wasn't tested in HSE06.", "The remaining notes are on the crystal's structure and ground state.", "In our tests on compounds of Rh, Ir, Pd, Pt or Au with oxygen or a halogen, the gap in r²SCAN was typically 30 to 50% narrower than HSE06's, which may itself be too wide."], "structure": {"cell": {"a": 10.295, "c": 11.566}, "sites": [["Ba", "18e", 0.3677, 0, 0.25], ["Y", "6a", 0, 0, 0.25], ["Rh", "6b", 0, 0, 0], ["O", "36f", 0.0187, 0.1684, 0.3864]], "relaxed_in": "r²SCAN", "starting_structure": "a guess, made by putting other elements into another crystal's structure, and relaxing or resizing it with learned potentials"}, "values": {"electronic_permittivity": 4.36, "refractive_index": 2.09, "principal_refractive_indices": [2.049, 2.049, 2.168], "birefringence": 0.119, "reflectance_below_the_gap": 0.124, "electronic_polarisability_Å3_per_formula_unit": 22.3, "electronic_permittivity_tensor": [[4.2, 0, 0], [0, 4.2, 0], [0, 0, 4.7]], "born_charges_e": [{"site": "Ba", "mean": 2.85, "tensor": [[2.94, 0, 0], [0, 3.14, 0.44], [0, 0.36, 2.47]]}, {"site": "Y", "mean": 3.49, "tensor": [[2.31, 0, 0], [0, 2.31, 0], [0, 0, 5.87]]}, {"site": "Rh", "mean": 1.7, "tensor": [[1.48, 0.02, 0], [-0.02, 1.48, 0], [0, 0, 2.16]]}, {"site": "O", "mean": -2.29, "tensor": [[-1.87, 0.42, -0.18], [0.34, -2.43, 0.35], [-0.22, 0.41, -2.57]]}]}, "ground_state": {"method": "r²SCAN", "program": "dft", "energy_above_hull_meV_per_atom": 0, "magnetic_order": "none"}, "run_times": {"this_property": ["HSE06 single point (22 atoms, 3×3×3 k-mesh): 22 s on 16 vCPUs (AMD EPYC).", "HSE06 DFPT permittivity and Born charges with their ground state (22 atoms, 3×3×3 k-mesh, further k-points of its own for the field's response): 54 s on 32 vCPUs (AMD EPYC).", "Together these used 35 vCPU-minutes."]}}